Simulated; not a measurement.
{"formula": "C5H8NO3PS", "space_group": "P2_1/c", "property": "Bader charges", "method": {"name": "r²SCAN+rVV10, with Bader's analysis of the density", "program": "our DFT code", "known_error": "In our tests on over 100 crystals, our DFT code's and VASP's mean charges of an element differed by 0.01 e in the median, and by about 0.3 e at most, in perchlorates, where our DFT code's match a calculation with all the electrons."}, "notes": ["Sites are numbered by element in the order of the structure's list, and are given only where an element's atoms differ by 0.05 e or more.", "A Bader charge is not an oxidation state: in a salt it's usually smaller, and in an alloy it also counts how the atoms share the space.", "Our own script averages the atoms' charges, and gives any maximum of the density on a bond between two like atoms of a non-metal or metalloid to those atoms.", "The remaining notes are on the crystal's structure and ground state.", "In a crystal of molecules, the gap in r²SCAN+rVV10 was typically 35 to 45% narrower than by G₀W₀ in our tests."], "values": {"mean_charges_e": {"C": 0.19, "H": 0.32, "P": 3.4, "O": -1.48, "N": -1.39, "S": -1.07}, "charges_of_unlike_sites_e": {"C1": -0.01, "C2": 0.02, "C3": 0.02, "C4": 0.46, "C5": 0.46, "H1": 0.14, "H2": 0.12, "H3": 0.12, "H4": 0.17, "H5": 0.15, "H6": 0.56, "H7": 0.61, "H8": 0.68, "O1": -1.44, "O2": -1.48, "O3": -1.52}, "mean_basin_volumes_Å3": {"C": 10.7, "H": 4.2, "P": 4.5, "O": 16.9, "N": 12.8, "S": 34.3}}, "structure": {"cell": {"a": 6.536, "b": 8.948, "c": 13.582, "beta": 107.3}, "sites": [["C", "4e", 0.1431, 0.0669, 0.3308], ["C", "4e", 0.1552, 0.1712, 0.4083], ["C", "4e", 0.1935, 0.582, 0.8565], ["C", "4e", 0.2205, 0.1251, 0.5099], ["C", "4e", 0.2566, 0.6226, 0.9592], ["H", "4e", 0.095, 0.1003, 0.2506], ["H", "4e", 0.1141, 0.2127, 0.8908], ["H", "4e", 0.1865, 0.6659, 0.7981], ["H", "4e", 0.2359, 0.1997, 0.5744], ["H", "4e", 0.2965, 0.7357, 0.9866], ["H", "4e", 0.3209, 0.5547, 0.1103], ["H", "4e", 0.2957, 0.5224, 0.439], ["H", "4e", 0.4578, 0.2329, 0.7666], ["P", "4e", 0.4394, 0.5084, 0.3099], ["O", "4e", 0.2676, 0.5542, 0.3662], ["O", "4e", 0.3552, 0.1449, 0.7555], ["O", "4e", 0.4097, 0.6231, 0.224], ["N", "4e", 0.2693, 0.5191, 0.0323], ["S", "4e", 0.268, 0.5084, 0.5922]], "relaxed_in": "r²SCAN+rVV10", "starting_structure": "a measured one from the Crystallography Open Database"}, "ground_state": {"method": "r²SCAN+rVV10", "program": "our DFT code", "energy_above_hull_meV_per_atom": 135, "magnetic_order": "none"}, "run_times": {"this_property": ["Our DFT code, r²SCAN+rVV10 single point with Bader charges (76 atoms, 60 k-points): 58 s on 16 vCPUs (Intel Xeon)."]}}